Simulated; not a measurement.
{"series": "Loss of H from SiHₙEt₄₋ₙ as a radical, in the gas", "what_changes": "the number of H ligands, n", "about": "These values are gathered from the members' own records, and the series may have further members that aren't given here. A pair of members is compared in the methods that have both. The methods disagree on it if two put it in opposite orders, each by more than any stated margin, and it's otherwise too close to tell if one is within that margin. Signs are counted likewise. A percentage is null where the mean size is within the margin. Agreement between methods doesn't show that they're right.", "quantities": [{"quantity": "the reaction's enthalpy at 298 K, in kJ/mol", "methods_and_checks": ["Single points, in Gaussian bases, on PBE0-D3(BJ) structures, with shared vibrational and spin–orbit terms. CCSD(T) is in a triple-zeta basis, with MP2's correction to quadruple zeta. A member may never have been made. The check that follows covers only the members that are marked as within it. On 36 measured main-group bond enthalpies (nearly all to H, halogens or alkyls, and none of them to Ga or In), ωB97M-V is off by a mean of 10 kJ/mol (3.1%), and passes the marks that were set beforehand."], "members": [{"member": "SiHEt3", "note": "It's within the check.", "ωB97M-V": 398.8, "PBE0-D3(BJ)": 372.8, "r²SCAN-D4": 374.6, "ωB97M(2)": 395.7, "CCSD(T)": 393.2}, {"member": "SiH2Et2", "note": "It's within the check.", "ωB97M-V": 394.7, "PBE0-D3(BJ)": 369.9, "r²SCAN-D4": 371.7, "ωB97M(2)": 392.6, "CCSD(T)": 390.3}, {"member": "SiH3Et", "note": "It's within the check.", "ωB97M-V": 390.5, "PBE0-D3(BJ)": 367.3, "r²SCAN-D4": 368.7, "ωB97M(2)": 389.3, "CCSD(T)": 386.9}, {"member": "SiH4", "note": "It's within the check.", "ωB97M-V": 386.8, "PBE0-D3(BJ)": 365.3, "r²SCAN-D4": 366.0, "ωB97M(2)": 386.2, "CCSD(T)": 383.6}], "agreement": {"margin": 4.0, "all methods": {"on_each_member's_sign": {"agree": 4, "disagree": 0}, "on_each_pair's_order": {"agree": 3, "disagree": 0, "too_close_to_tell": 3}}, "PBE0-D3(BJ) against ωB97M-V": {"on_each_member's_sign": {"agree": 4, "disagree": 0}, "on_each_pair's_order": {"agree": 3, "disagree": 0, "too_close_to_tell": 3}, "mean_difference": -23.9, "mean_absolute_difference_as_percent_of_the_mean_size": 6.1, "mean_absolute_difference_in_changes_between_members_as_percent_of_their_mean_size": 37.6}, "r²SCAN-D4 against ωB97M-V": {"on_each_member's_sign": {"agree": 4, "disagree": 0}, "on_each_pair's_order": {"agree": 3, "disagree": 0, "too_close_to_tell": 3}, "mean_difference": -22.5, "mean_absolute_difference_as_percent_of_the_mean_size": 5.7, "mean_absolute_difference_in_changes_between_members_as_percent_of_their_mean_size": 28.4}, "ωB97M(2) against ωB97M-V": {"on_each_member's_sign": {"agree": 4, "disagree": 0}, "on_each_pair's_order": {"agree": 3, "disagree": 0, "too_close_to_tell": 3}, "mean_difference": -1.75, "mean_absolute_difference_as_percent_of_the_mean_size": 0.4, "mean_absolute_difference_in_changes_between_members_as_percent_of_their_mean_size": 20.9}, "CCSD(T) against ωB97M-V": {"on_each_member's_sign": {"agree": 4, "disagree": 0}, "on_each_pair's_order": {"agree": 3, "disagree": 0, "too_close_to_tell": 3}, "mean_difference": -4.2, "mean_absolute_difference_as_percent_of_the_mean_size": 1.1, "mean_absolute_difference_in_changes_between_members_as_percent_of_their_mean_size": 19.9}}}, {"quantity": "the length of the bond that breaks, in Å", "methods_and_checks": ["Relaxed in PBE0-D3(BJ), in the DFT code. On 33 measured gas-phase bond lengths, PBE0-D3(BJ) is off by a mean of 0.009 Å (0.5%), and passes the marks that were set beforehand."], "members": [{"member": "SiHEt3", "PBE0-D3(BJ)": 1.497}, {"member": "SiH2Et2", "PBE0-D3(BJ)": 1.492}, {"member": "SiH3Et", "PBE0-D3(BJ)": 1.489}, {"member": "SiH4", "PBE0-D3(BJ)": 1.484}]}]}